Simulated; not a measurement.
{"step": "CH3NC(CH3)NCH2* → CH3NC(CH2)NCH2* + H*", "face": "η₂-CuAl(001)", "about": "Part of a network of reactions for the thermal atomic layer deposition of CuAl on itself. The slab was cut from the crystal at rev-vdW-DF2's lattice (a = 12.064, b = 4.085, c = 6.914 Å), and is 11.3 Å thick, with its lowest 70% of atoms held and Al and Cu outermost. That cell is monoclinic, with β = 124.9°. In rev-vdW-DF2 it had the lowest surface energy of 43 endings of 6 low-index faces that aren't polar, each in its smallest cell, at chemical potentials midway between those of the film's equilibria with its two neighbouring solids. In rev-vdW-DF2's tests of this slab with Cl, CO and an adatom, a finer k-mesh than the energies' moved an energy of adsorption by up to 0.02 eV (1.6%), a wider cell (where the site was the same) by 0.01 eV (1.1%), and more held layers by 0.05 eV (3.6%), where the percentages are of those energies' mean size. The film is taken to be this form of the crystal, though it may grow in another, or be amorphous.", "method": "Plane-wave PAW DFT in our DFT code. rev-vdW-DF2 made the structures and vibrations, from starts that learned potentials proposed, and r²SCAN+rVV10, optB88-vdW and RPBE are single points on those structures. optB88-vdW is close kin to rev-vdW-DF2, so their agreement shows little, and RPBE has no dispersion, so it binds large fragments too weakly. A star marks what is adsorbed. Each fragment is alone in its cell on a clean face, where a film that grows is crowded and rough. Energies are electronic, with no zero-point energy unless they say so. The slab is Al60Cu55, with its lowest 80 atoms held, in a cell of 1.23 nm² by 30 Å, with a dipole correction. Its k-mesh is 2×2 shifted for structures and 3×3 shifted for energies, which are extrapolated from a Gaussian smearing of 0.2 eV. Each energy had a search for lower electronic states. rev-vdW-DF2's also tested for a magnet, and the other methods have spin only where it found one. Wavenumbers are with the slab held still, so by the reduced mass the stretch of a bond to one of its atoms is too low, by up to about half where that atom is much the lighter. Reactants and products are each at their lowest found, and apart, from runs that aren't among those timed here. Free molecules and solids were relaxed in rev-vdW-DF2 too, in cells and meshes of their own, and each method has one cutoff for them and the slab. Atoms count as bonded within 1.22 times the sum of their covalent radii plus 0.1 Å, and hollows of different stacking aren't told apart.", "search": "The learned potential PET-MAD began 18 scans and 40 guesses with the bonds half made, and refined the lowest, which it also tried at 24 other places. Another learned potential climbed from 32 copies of the lowest tops. DFT tried 3 of the lowest paths, and a lower one may exist. Moves between sites and conformers are taken to be faster than the step. One calculator jumped between all these structures, which is the likely cause of any warning on its trajectory's energy.", "known_errors": ["Against 15 barriers of small molecules on Ru, Rh, Ir and NiAl, derived from measurements (three are those of functionals that match molecular beams, one of them RPBE), the mean absolute error was 0.41 eV (46% of the mean size) in rev-vdW-DF2, 0.50 (55%) in r²SCAN+rVV10, 0.35 (39%) in optB88-vdW and 0.16 (18%) in RPBE. On average rev-vdW-DF2 put the 7 from the gas 0.56 eV (77%) too low, the 5 splittings on the surface 0.29 eV (31%) too low and the 3 recombinations 0.28 eV (22%) too high. In rev-vdW-DF2, 29 differences between them of over 0.2 eV (0.87 on average) were 58% off, and 86% had the right sign. So rev-vdW-DF2 missed our pass mark (0.2 eV and 25%, with differences under 50% off and 85% right in sign). RPBE met it. Trends between faces are barely tested. No measured case had a halogen, a precursor or a large ligand, or was on Mo or a silicide.", "A random 162 steps were searched again on PET-MAD alone, about three times as hard and from another seed. In rev-vdW-DF2 its top was over 0.1 eV lower (about 14% of a typical barrier) in 24, and that much higher in 11. Only 10 of the lower ones were converged saddles that lead to the products, and those were at most 0.5 eV lower.", "As a test of the program alone, VASP made r²SCAN+rVV10 single points on the same structures for 1099 steps of smaller fragments without spin. Its barriers differed from our DFT code's by a mean 0.004 eV (0.6% of their mean size), and by at most 0.03."], "outcome": "The top is a saddle that was converged on DFT's forces, with a negative curvature along its mode. DFT relaxations from its two sides gave the structures before and after it. Those could stop at 0.05 eV/Å, so either may be a shelf and no true minimum.", "top_above_the_reactants_eV": {"rev-vdW-DF2": 1.5, "r²SCAN+rVV10": 1.61, "optB88-vdW": 1.51, "RPBE": 1.75, "range": "0.25 eV, 16% of their mean size (0.11 eV without RPBE)"}, "top_above_the_free_molecule_eV": {"rev-vdW-DF2": -2.12, "r²SCAN+rVV10": -2.17, "optB88-vdW": -2.27, "RPBE": -0.69, "range": "1.58 eV, 87% of their mean size (0.15 eV without RPBE)", "signs": "agree"}, "reaction_energy_eV": {"rev-vdW-DF2": 0.75, "r²SCAN+rVV10": 0.81, "optB88-vdW": 0.72, "RPBE": 1.08, "range": "0.36 eV, 43% of their mean size (0.09 eV without RPBE)", "signs": "agree"}, "rates": {"about": "By transition-state theory, at kT/h over the highest in free energy of the top and the two sides, with no tunnelling, diffusion or count of equivalent paths. Where two fragments meet, a constant is per site, and is to be multiplied by both coverages. The adsorbate's atoms vibrate harmonically on a rigid slab, with imaginary modes and those under 50 cm⁻¹ raised to that, which understates the entropy of what is loosely bound.", "°C": [200, 300, 400], "forward": {"rev-vdW-DF2_zero_point_change_to_the_top_eV": -0.2, "rev-vdW-DF2_prefactor_over_the_top_at_300_°C_per_s": "2.9e+12", "log10_rate_constant_per_s": {"rev-vdW-DF2": [-1.5, 0.9, 2.7], "r²SCAN+rVV10": [-2.7, 0.0, 1.9], "optB88-vdW": [-1.6, 0.9, 2.7], "RPBE": [-4.2, -1.3, 0.8], "range": [2.7, 2.2, 1.9], "range_without_RPBE": [1.2, 0.9, 0.8]}}, "backward": {"rev-vdW-DF2_zero_point_change_to_the_top_eV": -0.05, "rev-vdW-DF2_prefactor_over_the_top_at_300_°C_per_s": "1.9e+13", "log10_rate_constant_per_s": {"rev-vdW-DF2": [5.7, 7.1, 8.0], "r²SCAN+rVV10": [5.2, 6.7, 7.7], "optB88-vdW": [5.3, 6.7, 7.7], "RPBE": [6.6, 7.8, 8.7], "range": [1.4, 1.1, 1.0], "range_without_RPBE": [0.5, 0.4, 0.3]}}, "from_the_gas": {"about": "Of an ideal gas that is trapped at every collision, and then either leaves or takes this step, on 15 sites a nm².", "collisions_per_site_and_s_at_10_Pa": [8800.0, 8000.0, 7400.0], "log10_chance_per_collision": {"rev-vdW-DF2": [0.0, 0.0, 0.0], "r²SCAN+rVV10": [0.0, 0.0, 0.0], "optB88-vdW": [0.0, 0.0, 0.0], "RPBE": [0.0, -0.3, -1.1], "range": [0.0, 0.3, 1.1], "range_without_RPBE": [0.0, 0.0, 0.0]}}}, "in_rev-vdW-DF2": {"apart": {"CH3NC(CH3)NCH2*": "C to 1 Al; N to 1 Al (×2)", "CH3NC(CH2)NCH2*": "C to 1 Al; N to 1 Al (×2); C to 1 Cu", "H*": "H to 1 Al"}, "along_the_path": {"before": {"eV_against_the_top_on_the_structures_mesh": -1.51, "parting_C6–H8_Å": 1.1, "bonded": "C to 1 Al; N to 1 Al (×2)"}, "top": {"eV_against_the_top_on_the_structures_mesh": 0.0, "parting_C6–H8_Å": 2.0, "bonded": "C to 1 Al; N to 1 Al (×2); H to 1 Cu"}, "after": {"eV_against_the_top_on_the_structures_mesh": -0.22, "parting_C6–H8_Å": 3.92, "bonded": "C to 1 Al; N to 1 Al (×2); H to 1 Al and 1 Cu"}}, "at_the_top": {"bonds_to_the_slab_Å": {"C1–Al(s)": [2.05], "N4–Al(s)": [1.93], "H8–Cu(s)": [1.62], "N10–Al(s)": [1.88]}, "own_bonds_Å": {"C1–N4": 1.46, "N4–C5": 1.36, "C5–C6": 1.39, "C5–N10": 1.4, "N10–C11": 1.46}, "bader_charge_e": -2.11, "bader_charges_e": {"C1": -0.28, "N4": -1.35, "C5": 0.82, "C6": -0.09, "N10": -1.37, "C11": 0.34}, "work_function_eV": {"clean": 4.09, "with_it": 4.09}, "d_band_centre_of_the_bonded_atoms_when_clean_eV": -3.45, "largest_move_of_a_slab_atom_Å": 0.57, "wavenumbers_cm-1": "313i 57 106 142 195 226 246 275 308 411 451 487 518 563 598 626 658 726 757 877 925 998 1065 1092 1117 1140 1170 1195 1311 1365 1406 1421 1427 1451 1490 2870 2940 2948 2981 3013 3089 3173", "structure_Å": "C1 0.00 0.00 1.93; H2 -0.10 1.08 1.77; H3 -0.40 -0.22 2.93; N4 1.40 -0.39 1.78; C5 1.77 -1.57 2.36; C6 0.93 -2.29 3.20; H7 1.25 -3.28 3.52; H8 0.00 -2.67 1.46; H9 0.07 -1.87 3.71; N10 2.93 -2.15 1.86; C11 3.80 -2.82 2.83; H12 4.76 -3.05 2.35; H13 3.40 -3.79 3.21; H14 3.99 -2.17 3.69; Al(s) -0.89 -1.00 0.38; Al(s) 2.32 0.40 0.27; Cu(s) 0.08 -3.28 -0.04; Al(s) 2.65 -2.97 0.18"}}, "notes": ["No barrier was sought between the gas and its adsorbed state."], "run_times": ["a search for a fragment's poses with the learned potential PET-MAD (129 atoms): 1,159 s on 16 vCPUs (Intel Xeon).", "a search for a step's saddles with the learned potential PET-MAD (129 atoms): 1,176 s on 16 vCPUs (AMD EPYC).", "rev-vdW-DF2 search for a saddle and its ends in our DFT code, with the learned potential PET-MAD choosing the steps, 2 runs (129 atoms): 1,098 to 1,499 s each on 16 vCPUs (AMD EPYC, Intel Xeon).", "rev-vdW-DF2 relaxation of a slab in our DFT code (115 atoms): 109 s on 16 vCPUs (Intel Xeon).", "rev-vdW-DF2 single point on a slab in our DFT code, with a search for lower electronic states, 3 runs (115 to 129 atoms): 36 to 886 s each on 16 vCPUs (AMD EPYC, Intel Xeon).", "r²SCAN+rVV10 single point on a slab in our DFT code, with a search for lower electronic states, 2 runs (115 to 129 atoms): 228 to 317 s each on 16 vCPUs (AMD EPYC).", "optB88-vdW single point on a slab in our DFT code, with a search for lower electronic states, 2 runs (115 to 129 atoms): 88 to 135 s each on 16 vCPUs (AMD EPYC, Intel Xeon).", "RPBE single point on a slab in our DFT code, with a search for lower electronic states, 2 runs (115 to 129 atoms): 67 to 85 s each on 16 vCPUs (AMD EPYC).", "searches for saddles and their ends with a learned potential, and not DFT (129 atoms): 21 s on one shared H100.", "rev-vdW-DF2 force constants of an adsorbate by finite differences in our DFT code, 3 runs (129 atoms): 909 to 2,021 s each on 16 vCPUs (Intel Xeon)."]}